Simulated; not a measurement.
{"step": "MoO(HCl)N* → MoON* + HCl*", "face": "β-Mo₂N(001)", "about": "Part of a network of reactions for the thermal atomic layer deposition of Mo2N on itself. The slab was cut from the crystal at rev-vdW-DF2's lattice (a = 4.244, c = 7.987 Å), and is 10.3 Å thick, with its lowest 67% of atoms held and Mo and N outermost. In rev-vdW-DF2 it had the lowest surface energy of 12 endings with the film's own formula, of 8 low-index faces that aren't polar, each in its smallest cell. In rev-vdW-DF2's tests of this slab with Cl, CO and an adatom, a finer k-mesh than the energies' moved an energy of adsorption by up to 0.03 eV (1.3%), a wider cell (where the site was the same) by 0.01 eV (0.4%), and more held layers by 0.01 eV (0.6%), where the percentages are of those energies' mean size. In rev-vdW-DF2 3.5% of the bulk crystal's phonon modes are imaginary, down to 125i cm⁻¹, so it may distort, though this slab didn't. By that functional's static energies this ending would take up more N wherever the film is stable, so a lone fragment here binds to a face that would probably be partly covered. Vibrations are taken on a rigid slab, so by the reduced mass the stretch of a bond to one of its N, other than H's, can be a quarter or more too low. The film is taken to be this form of the crystal, though it may grow in another, or be amorphous.", "method": "Plane-wave PAW DFT in our DFT code. rev-vdW-DF2 made the structures and vibrations, from starts that learned potentials proposed, and r²SCAN+rVV10, optB88-vdW and RPBE are single points on those structures. optB88-vdW is close kin to rev-vdW-DF2, so their agreement shows little, and RPBE has no dispersion, so it binds large fragments too weakly. A star marks what is adsorbed. Each fragment is alone in its cell on a clean face, where a film that grows is crowded and rough. Energies are electronic, with no zero-point energy unless they say so. The slab is Mo72N36, with its lowest 72 atoms held, in a cell of 1.08 nm² by 27.5 Å, with a dipole correction. Its k-mesh is 2×2 shifted for structures and 3×3 shifted for energies, which are extrapolated from a Gaussian smearing of 0.2 eV. Each energy had a search for lower electronic states. rev-vdW-DF2's also tested for a magnet, and the other methods have spin only where it found one. Wavenumbers are with the slab held still, so by the reduced mass the stretch of a bond to one of its atoms is too low, by up to about half where that atom is much the lighter. Reactants and products are each at their lowest found, and apart, from runs that aren't among those timed here. Atoms count as bonded within 1.22 times the sum of their covalent radii plus 0.1 Å, and hollows of different stacking aren't told apart.", "search": "The learned potential PET-MAD began 18 scans and 40 guesses with the bonds half made, and refined the lowest, which it also tried at 24 other places. Another learned potential climbed from 32 copies of the lowest tops. DFT tried 2 of the lowest paths, and a lower one may exist. Moves between sites and conformers are taken to be faster than the step. One calculator jumped between all these structures, which is the likely cause of any warning on its trajectory's energy.", "known_errors": ["Against 15 barriers of small molecules on Ru, Rh, Ir and NiAl, derived from measurements (three are those of functionals that match molecular beams, one of them RPBE), the mean absolute error was 0.41 eV (46% of the mean size) in rev-vdW-DF2, 0.50 (55%) in r²SCAN+rVV10, 0.35 (39%) in optB88-vdW and 0.16 (18%) in RPBE. On average rev-vdW-DF2 put the 7 from the gas 0.56 eV (77%) too low, the 5 splittings on the surface 0.29 eV (31%) too low and the 3 recombinations 0.28 eV (22%) too high. In rev-vdW-DF2, 29 differences between them of over 0.2 eV (0.87 on average) were 58% off, and 86% had the right sign. So rev-vdW-DF2 missed our pass mark (0.2 eV and 25%, with differences under 50% off and 85% right in sign). RPBE met it. Trends between faces are barely tested. No measured case had a halogen, a precursor or a large ligand, or was on Mo or a silicide.", "In all 26 whole reactions that were checked against tabulated enthalpies (of metal halides, carbonyls and RuO₄), all four methods put the way from the gaseous precursor to the film too far uphill, by a mean 1.6 to 1.9 eV a molecule (47% to 57% of the mean size). Their spread doesn't show this error, and how it's shared among the steps is unknown.", "A random 162 steps were searched again on PET-MAD alone, about three times as hard and from another seed. In rev-vdW-DF2 its top was over 0.1 eV lower (about 14% of a typical barrier) in 24, and that much higher in 11. Only 10 of the lower ones were converged saddles that lead to the products, and those were at most 0.5 eV lower.", "As a test of the program alone, VASP made r²SCAN+rVV10 single points on the same structures for 1099 steps of smaller fragments without spin. Its barriers differed from our DFT code's by a mean 0.004 eV (0.6% of their mean size), and by at most 0.03."], "outcome": "The top is a saddle that was converged on DFT's forces, with a negative curvature along its mode. DFT relaxations from its two sides gave the structures before and after it. Those could stop at 0.05 eV/Å, so either may be a shelf and no true minimum.", "top_above_the_reactants_eV": {"r²SCAN+rVV10": 0.56, "optB88-vdW": 0.52, "RPBE": 0.4}, "reaction_energy_eV": {"rev-vdW-DF2": 0.11, "r²SCAN+rVV10": 0.05, "optB88-vdW": 0.1, "RPBE": 0.2, "range": "0.15 eV, 130% of their mean size (0.06 eV without RPBE)", "signs": "agree"}, "rates": {"about": "By transition-state theory, at kT/h over the highest in free energy of the top and the two sides, with no tunnelling, diffusion or count of equivalent paths. Where two fragments meet, a constant is per site, and is to be multiplied by both coverages. The adsorbate's atoms vibrate harmonically on a rigid slab, with imaginary modes and those under 50 cm⁻¹ raised to that, which understates the entropy of what is loosely bound.", "°C": [200, 300, 400], "forward": {"rev-vdW-DF2_zero_point_change_to_the_top_eV": -0.02, "rev-vdW-DF2_prefactor_over_the_top_at_300_°C_per_s": "9.1e+12", "log10_rate_constant_per_s": {"rev-vdW-DF2": [7.3, 8.4, 9.1], "r²SCAN+rVV10": [7.1, 8.1, 8.9], "optB88-vdW": [7.5, 8.5, 9.2], "RPBE": [8.8, 9.6, 10.1], "range": [1.7, 1.5, 1.2], "range_without_RPBE": [0.4, 0.4, 0.3]}}, "backward": {"rev-vdW-DF2_zero_point_change_to_the_top_eV": -0.01, "rev-vdW-DF2_prefactor_over_the_top_at_300_°C_per_s": "1.8e+12", "log10_rate_constant_per_s": {"rev-vdW-DF2": [7.7, 8.5, 9.0], "r²SCAN+rVV10": [6.8, 7.8, 8.4], "optB88-vdW": [7.8, 8.6, 9.1], "RPBE": [10.2, 10.5, 10.8], "range": [3.4, 2.7, 2.4], "range_without_RPBE": [1.0, 0.8, 0.7]}}}, "in_rev-vdW-DF2": {"apart": {"MoO(HCl)N*": "Mo to 4 Mo; N to 2 Mo; O to 1 Mo", "MoON*": "Mo to 4 Mo; N to 2 Mo; O to 1 Mo", "HCl*": "Cl to 1 Mo"}, "along_the_path": {"before": {"eV_against_the_top_on_the_structures_mesh": -0.37, "parting_Mo1–Cl2_Å": 2.48, "bonded": "Mo to 4 Mo; N to 2 Mo; O to 1 Mo"}, "top": {"eV_against_the_top_on_the_structures_mesh": 0.0, "parting_Mo1–Cl2_Å": 3.42, "bonded": "Mo to 4 Mo; N to 2 Mo; O to 1 Mo"}, "after": {"eV_against_the_top_on_the_structures_mesh": -0.28, "parting_Mo1–Cl2_Å": 4.55, "bonded": "Mo to 4 Mo; Cl to 1 Mo; N to 2 Mo; O to 1 Mo"}}, "at_the_top": {"bonds_to_the_slab_Å": {"Mo1–Mo(s)": [2.52, 2.73, 3.08, 3.17], "N4–Mo(s)": [2.1, 2.11], "O5–Mo(s)": [2.02]}, "own_bonds_Å": {"Cl2–H3": 1.31, "Mo1–N4": 1.82, "Mo1–O5": 1.84}, "bader_charge_e": -1.1, "bader_charges_e": {"Mo1": 1.14, "Cl2": -0.33, "H3": 0.24, "N4": -1.18, "O5": -0.98}, "work_function_eV": {"clean": 4.15, "with_it": 3.88}, "d_band_centre_of_the_bonded_atoms_when_clean_eV": -0.3, "largest_move_of_a_slab_atom_Å": 0.25, "wavenumbers_cm-1": "68i 28 62 107 127 170 233 255 306 345 395 417 681 766 2602", "structure_Å": "Mo1 0.00 0.00 1.74; Cl2 -0.70 3.10 3.01; H3 -0.49 3.78 4.11; N4 1.77 -0.11 1.36; O5 -1.04 -1.52 1.79; Mo(s) 2.03 1.25 -0.22; Mo(s) -0.97 -1.63 -0.23; Mo(s) -0.89 1.35 -0.19; Mo(s) 2.01 -1.52 -0.18"}}, "run_times": ["a search for a fragment's poses with the learned potential PET-MAD (113 atoms): 1,158 s on 16 vCPUs (AMD EPYC).", "a search for a step's saddles with the learned potential PET-MAD (113 atoms): 1,929 s on 16 vCPUs (AMD EPYC).", "rev-vdW-DF2 search for a saddle and its ends in our DFT code, with the learned potential PET-MAD choosing the steps, 2 runs (113 atoms): 401 to 1,542 s each on 16 vCPUs (AMD EPYC, Intel Xeon).", "rev-vdW-DF2 relaxation of a slab in our DFT code (108 atoms): 56 s on 16 vCPUs (AMD EPYC).", "rev-vdW-DF2 single point on a slab in our DFT code, with a search for lower electronic states, 3 runs (108 to 113 atoms): 31 to 1,850 s each on 16 vCPUs (AMD EPYC, Intel Xeon).", "r²SCAN+rVV10 single point on a slab in our DFT code, with a search for lower electronic states, 2 runs (108 to 113 atoms): 227 to 958 s each on 16 vCPUs (AMD EPYC, Intel Xeon).", "optB88-vdW single point on a slab in our DFT code, with a search for lower electronic states, 2 runs (108 to 113 atoms): 95 to 106 s each on 16 vCPUs (AMD EPYC, Intel Xeon).", "RPBE single point on a slab in our DFT code, with a search for lower electronic states, 2 runs (108 to 113 atoms): 98 to 122 s each on 16 vCPUs (Intel Xeon).", "searches for saddles and their ends with a learned potential, and not DFT (113 atoms): 32 s on one shared H100.", "rev-vdW-DF2 force constants of an adsorbate by finite differences in our DFT code (113 atoms): 550 s on 16 vCPUs (AMD EPYC)."]}